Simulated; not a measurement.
{"step": "RuCl2(CO)3* + AlCl2* → RuCl(CO)3* + AlCl3*", "face": "RuAl(100)", "about": "Part of a network of reactions for the thermal atomic layer deposition of RuAl on itself. The slab was cut from the crystal at rev-vdW-DF2's lattice (a = 2.993 Å), and is 8.8 Å thick, with its lowest 57% of atoms held and Al outermost. In rev-vdW-DF2 it had the lowest surface energy of 8 endings of 5 low-index faces that aren't polar, each in its smallest cell, at chemical potentials midway between those of the film's equilibria with its two neighbouring solids. In rev-vdW-DF2's tests of this slab with Cl, CO and an adatom, a finer k-mesh than the energies' moved an energy of adsorption by up to 0.02 eV (0.9%), a wider cell (where the site was the same) by 0.02 eV (0.9%), and more held layers by 0.02 eV (1.2%), where the percentages are of those energies' mean size.", "method": "Plane-wave PAW DFT in our DFT code. rev-vdW-DF2 made the structures and vibrations, from starts that learned potentials proposed, and r²SCAN+rVV10, optB88-vdW and RPBE are single points on those structures. optB88-vdW is close kin to rev-vdW-DF2, so their agreement shows little, and RPBE has no dispersion, so it binds large fragments too weakly. A star marks what is adsorbed. Each fragment is alone in its cell on a clean face, where a film that grows is crowded and rough. Energies are electronic, with no zero-point energy unless they say so. The slab is Al72Ru54, with its lowest 72 atoms held, in a cell of 1.61 nm² by 27.5 Å, with a dipole correction. Its k-mesh is 2×2 shifted for structures and 3×3 for energies, which are extrapolated from a Gaussian smearing of 0.2 eV. Each energy had a search for lower electronic states. rev-vdW-DF2's also tested for a magnet, and the other methods have spin only where it found one. Wavenumbers are with the slab held still, so by the reduced mass the stretch of a bond to one of its atoms is too low, by up to about half where that atom is much the lighter. Reactants and products are each at their lowest found, and apart, from runs that aren't among those timed here. For a metal complex that any cycle doses, a whole silane, H2, O2, O3 and N2O, that is only among the forms in which it lands from the gas. Atoms count as bonded within 1.22 times the sum of their covalent radii plus 0.1 Å, and hollows of different stacking aren't told apart.", "search": "The learned potential PET-MAD began 18 scans and 40 guesses with the bonds half made, and refined the lowest, which it also tried at 24 other places. Another learned potential climbed from 32 copies of the lowest tops. DFT tried 3 of the lowest paths, and a lower one may exist. Moves between sites and conformers are taken to be faster than the step. One calculator jumped between all these structures, which is the likely cause of any warning on its trajectory's energy.", "known_errors": ["Against 15 barriers of small molecules on Ru, Rh, Ir and NiAl, derived from measurements (three are those of functionals that match molecular beams, one of them RPBE), the mean absolute error was 0.41 eV (46% of the mean size) in rev-vdW-DF2, 0.50 (55%) in r²SCAN+rVV10, 0.35 (39%) in optB88-vdW and 0.16 (18%) in RPBE. On average rev-vdW-DF2 put the 7 from the gas 0.56 eV (77%) too low, the 5 splittings on the surface 0.29 eV (31%) too low and the 3 recombinations 0.28 eV (22%) too high. In rev-vdW-DF2, 29 differences between them of over 0.2 eV (0.87 on average) were 58% off, and 86% had the right sign. So rev-vdW-DF2 missed our pass mark (0.2 eV and 25%, with differences under 50% off and 85% right in sign). RPBE met it. Trends between faces are barely tested. No measured case had a halogen, a precursor or a large ligand, or was on Mo or a silicide.", "In all 26 whole reactions that were checked against tabulated enthalpies (of metal halides, carbonyls and RuO₄), all four methods put the way from the gaseous precursor to the film too far uphill, by a mean 1.6 to 1.9 eV a molecule (47% to 57% of the mean size). Their spread doesn't show this error, and how it's shared among the steps is unknown.", "A random 162 steps were searched again on PET-MAD alone, about three times as hard and from another seed. In rev-vdW-DF2 its top was over 0.1 eV lower (about 14% of a typical barrier) in 24, and that much higher in 11. Only 10 of the lower ones were converged saddles that lead to the products, and those were at most 0.5 eV lower.", "As a test of the program alone, VASP made r²SCAN+rVV10 single points on the same structures for 1099 steps of smaller fragments without spin. Its barriers differed from our DFT code's by a mean 0.004 eV (0.6% of their mean size), and by at most 0.03."], "outcome": "On the lowest proposed path DFT found no saddle, and its start relaxed straight to the products. The top is no stationary point: DFT relaxed it with its reacting coordinates held where PET-MAD's path was highest, and with springs on any other bond within the adsorbate that was about to part.", "top_above_the_reactants_eV": {"rev-vdW-DF2": 0.06, "r²SCAN+rVV10": 0.13, "optB88-vdW": 0.07, "RPBE": 0.27, "range": "0.21 eV, 158% of their mean size (0.07 eV without RPBE)"}, "reaction_energy_eV": {"rev-vdW-DF2": -1.27, "r²SCAN+rVV10": -1.35, "optB88-vdW": -1.13, "RPBE": -0.88, "range": "0.47 eV, 41% of their mean size (0.22 eV without RPBE)", "signs": "agree"}, "rates": {"about": "By transition-state theory, at kT/h over the highest in free energy of the top and the two sides, with no tunnelling, diffusion or count of equivalent paths. Where two fragments meet, a constant is per site, and is to be multiplied by both coverages. The adsorbate's atoms vibrate harmonically on a rigid slab, with imaginary modes and those under 50 cm⁻¹ raised to that, which understates the entropy of what is loosely bound.", "°C": [200, 300, 400], "forward": {"rev-vdW-DF2_zero_point_change_to_the_top_eV": -0.02, "rev-vdW-DF2_prefactor_over_the_top_at_300_°C_per_s": "2.2e+12", "log10_rate_constant_per_s": {"rev-vdW-DF2": [11.9, 12.0, 12.0], "r²SCAN+rVV10": [11.1, 11.3, 11.5], "optB88-vdW": [11.7, 11.8, 11.9], "RPBE": [9.6, 10.1, 10.4], "range": [2.3, 1.9, 1.6], "range_without_RPBE": [0.8, 0.7, 0.5]}}, "backward": {"rev-vdW-DF2_zero_point_change_to_the_top_eV": 0.01, "rev-vdW-DF2_prefactor_over_the_top_at_300_°C_per_s": "7.6e+13", "log10_rate_constant_per_s": {"rev-vdW-DF2": [-0.4, 2.2, 3.9], "r²SCAN+rVV10": [-2.0, 0.8, 2.8], "optB88-vdW": [0.9, 3.2, 4.8], "RPBE": [1.5, 3.7, 5.3], "range": [3.5, 2.9, 2.5], "range_without_RPBE": [2.9, 2.4, 2.0]}}}, "in_rev-vdW-DF2": {"apart": {"RuCl2(CO)3*": "Ru to 1 Al; O to 1 Al; Cl to 1 Al (×2)", "AlCl2*": "Al to 4 Al and 1 Ru; Cl to 1 Al", "AlCl3*": "Al to 4 Al and 1 Ru; Cl to 1 Al (×3)", "RuCl(CO)3*": "Ru to 3 Al and 1 Ru; C to 4 Al and 1 Ru; O to 2 Al; Cl to 1 Al"}, "along_the_path": {"top": {"eV_against_the_top_on_the_structures_mesh": 0.0, "parting_Ru1–Cl9_Å": 3.08, "forming_Cl9–Al10_Å": 4.15, "bonded": "Ru to 2 Al; C to 1 Al (×2); Cl to 1 Al (×4); Al to 4 Al and 1 Ru"}, "after": {"eV_against_the_top_on_the_structures_mesh": -1.12, "parting_Ru1–Cl9_Å": 4.79, "forming_Cl9–Al10_Å": 2.29, "bonded": "Ru to 4 Al; Cl to 1 Al (×4); Al to 4 Al and 1 Ru"}}, "at_the_top": {"bonds_to_the_slab_Å": {"Ru1–Al(s)": [2.74, 2.91], "C4–Al(s)": [2.1], "C6–Al(s)": [2.5], "Cl8–Al(s)": [2.28], "Cl9–Al(s)": [2.3], "Al10–Ru(s)": [2.4], "Al10–Al(s)": [2.71, 2.77, 2.78, 2.92], "Cl11–Al(s)": [2.75], "Cl12–Al(s)": [2.7]}, "own_bonds_Å": {"Ru1–C2": 1.89, "C2–O3": 1.15, "Ru1–C4": 2.04, "C4–O5": 1.19, "Ru1–C6": 1.85, "C6–O7": 1.17, "Ru1–Cl8": 2.53, "Al10–Cl11": 2.19, "Al10–Cl12": 2.19}, "bader_charge_e": -2.08, "bader_charges_e": {"Ru1": 0.44, "C2": 0.96, "O3": -1.09, "C4": 0.43, "O5": -1.1, "C6": 0.72, "O7": -1.14, "Cl8": -0.74, "Cl9": -0.82, "Al10": 1.92, "Cl11": -0.83, "Cl12": -0.84}, "work_function_eV": {"clean": 3.39, "with_it": 4.61}, "d_band_centre_of_the_bonded_atoms_when_clean_eV": -1.23, "largest_move_of_a_slab_atom_Å": 0.51, "wavenumbers_cm-1": "27i 39 44 49 50 59 65 73 88 90 94 99 107 112 131 141 149 195 214 218 235 240 334 378 409 416 436 443 465 475 521 549 590 1772 1885 2005", "structure_Å": "Ru1 0.00 0.00 2.23; C2 -0.48 0.06 4.05; O3 -0.80 0.14 5.16; C4 2.00 -0.38 2.24; O5 2.78 -0.41 3.14; C6 0.44 1.78 2.46; O7 0.84 2.83 2.81; Cl8 -0.36 -2.50 2.41; Cl9 -3.08 0.01 2.23; Al10 -4.42 3.90 1.66; Cl11 -2.56 3.84 2.81; Cl12 -6.28 3.75 2.80; Al(s) 1.97 -0.49 0.15; Al(s) -0.20 1.64 0.04; Al(s) -0.20 -2.62 0.13; Al(s) -2.34 -0.45 0.11; Ru(s) -4.42 3.75 -0.73; Al(s) -6.72 3.74 0.13; Al(s) -4.42 6.07 0.05; Al(s) -2.12 3.73 0.11; Al(s) -4.38 1.44 0.08"}}, "notes": ["Whatever has over nine atoms other than H is in a wider cell than the rest. Each energy is taken against its own cell's clean slab."], "run_times": ["a search for a fragment's poses with the learned potential PET-MAD (135 atoms): 1,425 s on 16 vCPUs (AMD EPYC).", "a search for a step's saddles with the learned potential PET-MAD (138 atoms): 1,713 s on 16 vCPUs (AMD EPYC).", "rev-vdW-DF2 search for a saddle and its ends in our DFT code, with the learned potential PET-MAD choosing the steps, 2 runs (138 atoms): 1,827 to 2,577 s each on 16 vCPUs (AMD EPYC, Intel Xeon).", "rev-vdW-DF2 relaxation of a slab in our DFT code (126 atoms): 84 s on 16 vCPUs (AMD EPYC).", "rev-vdW-DF2 single point on a slab in our DFT code, with a search for lower electronic states, 3 runs (126 to 138 atoms): 52 to 442 s each on 16 vCPUs (AMD EPYC).", "r²SCAN+rVV10 single point on a slab in our DFT code, with a search for lower electronic states, 2 runs (126 to 138 atoms): 272 to 325 s each on 16 vCPUs (AMD EPYC).", "optB88-vdW single point on a slab in our DFT code, with a search for lower electronic states, 2 runs (126 to 138 atoms): 91 to 268 s each on 16 vCPUs (AMD EPYC, Intel Xeon).", "RPBE single point on a slab in our DFT code, with a search for lower electronic states, 2 runs (126 to 138 atoms): 63 to 212 s each on 16 vCPUs (AMD EPYC, Intel Xeon).", "searches for saddles and their ends with a learned potential, and not DFT (138 atoms): 35 s on one shared H100.", "rev-vdW-DF2 force constants of an adsorbate by finite differences in our DFT code, 2 runs (138 atoms): 909 to 3,433 s each on 16 vCPUs (AMD EPYC, Intel Xeon)."]}